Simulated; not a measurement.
{"formula": "BaYPd2Al4", "space_group": "Amm2", "property": "plasma frequency and Fermi velocity", "method": {"name": "r²SCAN", "program": "The DFT code and BoltzTraP2 26.3.1", "known_error": "In our tests on 28 metals, its plasma frequencies missed the measured ones by 13% in the median and were mostly too high, most of all in the magnets Fe and FeSn, at 1.7 and 2.6 times the measured."}, "notes": ["BoltzTraP2 interpolated the bands from 505 irreducible k-points. The sums over the Fermi surface are at 300 K, without spin–orbit coupling. The plasma frequency is Drude's, unscreened. All electrons are taken to have one mean free path λ, which isn't calculated. Correlations that make electrons heavier are left out."], "values": {"plasma_frequency_eV": 3.58, "rms_fermi_velocity_1e5_m_per_s": 4.33, "resistivity_times_mean_free_path_1e-16_ohm_m2": 18.3, "lowest_plasma_frequency_eV": 2.99, "highest_plasma_frequency_eV": 4.2, "resistivity_times_mean_free_path_along_best_axis_1e-16_ohm_m2": 13.6, "resistivity_times_mean_free_path_along_worst_axis_1e-16_ohm_m2": 27.5}, "structure": {"cell": {"a": 7.356, "b": 4.218, "c": 11.254}, "sites": [["Ba", "2a", 0, 0, 0], ["Y", "2b", 0.5, 0, 0.1009], ["Pd", "2a", 0, 0, 0.2703], ["Pd", "2b", 0.5, 0, 0.8325], ["Al", "4c", 0.2025, 0, 0.722], ["Al", "4c", 0.3174, 0, 0.3724]], "relaxed_in": "r²SCAN", "starting_structure": "a calculated one from the Open Quantum Materials Database"}, "ground_state": {"method": "r²SCAN", "program": "dft", "energy_above_hull_meV_per_atom": 104, "magnetic_order": "none"}, "notes_on_the_results": {"notes": ["The plasma frequency is 4.20 eV along b, 3.46 along c and 2.99 along a, with a root mean square of 3.58. On their own k-mesh, these sums have 0.57 states per eV and atom at the Fermi level.", "The resistivity times λ is 13.6 × 10⁻¹⁶ Ω m² along b, 18.7 along c and 27.5 along a, with a harmonic mean of 18.3."]}, "run_times": {"this_property": ["r²SCAN single point with band energies (8 atoms, 300 k-points, bands at 99 k-points): 25 s on 4 vCPUs (Intel Xeon).", "r²SCAN single point with band energies, 4 runs (8 atoms, 300 k-points): from 6 s (bands at 228 k-points) to 26 s (bands at 320 k-points) on 16 vCPUs, summing to 74 s.", "BoltzTraP2, band interpolation and Boltzmann transport, 3 runs (8 atoms, 6 bands): from 4 s (99 irreducible k-points) to 7 s (505 irreducible k-points) on 4 vCPUs (AMD EPYC), summing to 15 s.", "Together these used 22 vCPU-minutes."]}}